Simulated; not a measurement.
{"formula": "LaCe2Pd4Si4", "space_group": "Immm", "property": "electric field gradients and quadrupole couplings", "method": {"name": "r²SCAN", "program": "our DFT code", "known_error": "In our tests on 74 crystals, none a known magnet or with a U, 83 quadrupole couplings lay typically 10% from the measured ones, but small ones can be far off, and in four salts with nearly degenerate d orbitals Fe's Mössbauer splittings were mostly 1.6 to 3 times too large."}, "notes": ["The gradients are for atoms at rest. Vzz is the tensor's principal value of largest size. A coupling is the size of eQVzz/h, for the isotope's tabulated quadrupole moment Q (Stone, IAEA, INDC(NDS)-0833, 2021). A site's number counts its element's sites in the structure's order.", "Spin–orbit coupling is left out, which can move the gradients at and beside Ce. In our tests it moved some heavy elements' by next to nothing, and Bi's in Bi₂Se₃ by over half.", "The gradients are those of the magnetic state, whose order, uneven filling of the orbitals or slight distortion can give a site a gradient or an asymmetry that the structure's symmetry forbids. Where it makes a site's atoms differ, the largest is given. An NQR line leaves out the hyperfine field of that order, which would split it.", "The remaining notes are on the crystal's structure and ground state.", "r²SCAN leaves the 4f electron of trivalent Ce at the Fermi level, which can make an insulator a metal. A partly filled 4f shell has several states in r²SCAN, and a calculation can end in one that is up to 0.1 eV per atom above the lowest.", "r²SCAN can give a metal moments that are too large, or that the real one lacks, and can choose the wrong order."], "caution": "Some of these results are doubtful; see the notes after them.", "structure": {"cell": {"a": 4.232, "b": 4.275, "c": 24.431}, "sites": [["La", "2a", 0, 0, 0], ["Ce", "4j", 0.5, 0, 0.353], ["Pd", "4i", 0, 0, 0.2485], ["Pd", "4j", 0.5, 0, 0.0994], ["Si", "4i", 0, 0, 0.4503], ["Si", "4j", 0.5, 0, 0.1984]], "relaxed_in": "r²SCAN", "starting_structure": "a calculated one from the Open Quantum Materials Database"}, "values": {"sites": {"La": {"Vzz_1e21_V_per_m2": -3.19, "asymmetry": 0.63, "Vzz_axis": "along a", "isotope": "139La", "quadrupole_coupling_size_MHz": 15.9, "highest_NQR_line_MHz": 3.26}, "Ce": {"Vzz_1e21_V_per_m2": null}, "Pd1": {"Vzz_1e21_V_per_m2": 1.5, "asymmetry": 0.1, "isotope": "105Pd", "quadrupole_coupling_size_MHz": 24.0, "highest_NQR_line_MHz": 7.19}, "Pd2": {"Vzz_1e21_V_per_m2": 16.6, "asymmetry": 0.3, "isotope": "105Pd", "quadrupole_coupling_size_MHz": 265, "highest_NQR_line_MHz": 78.1}, "Si1": {"Vzz_1e21_V_per_m2": 1.83, "asymmetry": 0.37}, "Si2": {"Vzz_1e21_V_per_m2": 0.64, "asymmetry": 0.57}}}, "ground_state": {"method": "r²SCAN", "program": "our DFT code", "energy_above_hull_meV_per_atom": 0, "magnetic_order": "antiferromagnetic"}, "notes_on_the_results": {"notes": ["In 10²¹ V/m², Vzz comes out as −3.86 (asymmetry 0.40) at Ce. That isn't given as a value, since the f shell may be partly filled, and this calculation can't be relied on for which of its orbitals are filled.", "The gradient at Pd1 and Pd2 is what is left of large parts that cancel. In our repeats of gradients over 0.3 × 10²¹ V/m² that passed our other checks, our DFT code's and VASP's sizes differed by over a quarter at 3 of 36 sites of Pd and 12 of 55 of Pt.", "At Pd1, Pd2, Si1 and Si2, a coarser mesh of k-points may change the gradient by up to a quarter, or by 0.04 × 10²¹ V/m² where it is small."]}, "run_times": {"this_property": ["Our DFT code, r²SCAN single point with electric field gradients, 2 runs (22 atoms, spin-polarised): 4.1 min (252 k-points) and 6.8 min (432 k-points) on 16 vCPUs (Intel Xeon)."]}}